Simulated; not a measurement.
{"formula": "PbBe2(PO4)2", "space_group": "P2_1/c", "property": "spin–orbit splittings at the band edges", "method": {"name": "r²SCAN with spin–orbit coupling", "program": "dft", "known_error": "In our tests on 11 semiconductors with no atom heavier than tellurium, r²SCAN's split-off energies were typically 5% under the measured ones (in Carrier and Wei, arXiv:cond-mat/0403409), while its gaps are usually too narrow, and its spin splittings have had only one test against measurement (Sakano et al., arXiv:1205.3005)."}, "notes": ["The bands, and so the gap, were made self-consistent with spin–orbit coupling, with no atom moved.", "The crystal has an inversion, which with time reversal keeps every level twofold, so no band's spins are split.", "Coordinates of k are in the reciprocal axes of the conventional cell.", "The remaining notes are on the crystal's structure and ground state.", "The gap in r²SCAN is typically 20 to 30% too narrow, by our tests.", "With spin–orbit coupling a gap in r²SCAN is usually too narrow, so it needn't be nearer the real one than the gap without."], "caution": "The crystal's structure or ground state is in some doubt; see the notes after the results.", "structure": {"cell": {"a": 8.082, "b": 9.048, "c": 8.42, "beta": 90.11}, "sites": [["Pb", "4e", 0.2437, 0.0924, 0.3941], ["Be", "4e", 0.0717, 0.0825, 0.7736], ["Be", "4e", 0.4241, 0.6932, 0.4349], ["P", "4e", 0.0658, 0.6958, 0.4317], ["P", "4e", 0.4364, 0.0871, 0.7692], ["O", "4e", 0.0181, 0.5871, 0.2977], ["O", "4e", 0.0473, 0.6442, 0.8688], ["O", "4e", 0.0618, 0.1794, 0.9331], ["O", "4e", 0.2389, 0.6669, 0.4934], ["O", "4e", 0.2587, 0.1014, 0.701], ["O", "4e", 0.4443, 0.1842, 0.9177], ["O", "4e", 0.4457, 0.6405, 0.8623], ["O", "4e", 0.4846, 0.5729, 0.3029]], "relaxed_in": "r²SCAN", "starting_structure": "a calculated one from the Materials Project"}, "values": {"r²SCAN_gap_without_the_coupling_eV": 5.21, "r²SCAN_gap_with_the_coupling_eV": 4.59, "valence_top_at": "near k = (0.33, 0.33, 0)", "conduction_bottom_at": "zone-boundary point k = (0.5, 0, 0)", "valence_spin_splitting_meV": 0, "valence_spin_splitting_coefficient_α_eV_Å": 0, "conduction_spin_splitting_meV": 0, "conduction_spin_splitting_coefficient_α_eV_Å": 0}, "ground_state": {"method": "r²SCAN", "program": "dft", "energy_above_hull_meV_per_atom": 0, "magnetic_order": "none"}, "notes_on_the_results": {"notes": ["Without the coupling, neither edge is a threefold level that lies clear of the other bands, so no split-off energy is given.", "The remaining notes are on the crystal's structure and ground state.", "The ground state's band edges weren't searched for again with spin–orbit coupling, so its gap with that may be too wide."]}, "run_times": {"this_property": ["r²SCAN+SOC single point with band energies (52 atoms, 3×3×3 k-mesh, with a search for the band edges over many further k-points): 43 s on 16 vCPUs (AMD EPYC)."]}}